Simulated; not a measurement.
{"property": "XPS core-level shifts at a defect", "host": "4H-SiC", "formula": "SiC", "space_group": "P6_3mc", "defect": "O on a site of C next to Si on a site of C", "symbol": "O_C–Si_C(+2)", "charge": 2, "series": ["Core-level shifts of O in 4H-SiC", "Core-level shifts of the host's atoms around a guest on a site of C next to Si on a site of C in 4H-SiC"], "method": "Every value is calculated by DFT, and not measured, in the plane-wave PAW program VASP 6.6.1. The cell has 160 sites, on a lattice from r²SCAN in our DFT code, with one mean-value k-point, a cutoff of 410 eV and the PAW files C, O and Si_GW. The start is the lowest state of this charge in an earlier search of many sites, shapes and spins, in r²SCAN and HSE06. Its relaxation is in the meta-GGA r²SCAN, as a closed shell. That state's bonds, charges and core levels are used to choose at most three atoms, within 5.5 Å of the defect. On that structure, r²SCAN, the screened hybrid HSE06 and the GGA PBEsol give each one's binding energy as the difference of two total energies (ΔSCF), without and with a whole core hole. Its electron leaves the cell, the valence electrons relax, and the atoms and the other core electrons are held. The hole has no spin, and there is no spin–orbit coupling. Such an energy holds a constant of the PAW file, so only its shift is given, from a reference in the same supercell. Our own code aligns each cell with the perfect one by its far atoms' core levels, and takes out the potential of a charged defect's images, as Kumagai and Oba's point charges (Phys. Rev. B 89, 195205) in the crystal's calculated static permittivity. Bader charges are from critic2, with the smooth valence density summed in the whole density's basins, so they can differ from all-electron ones. The warm-ups start from neutral atoms' density, which in a charged cell draws a harmless warning from VASP's mixer (BRMIX).", "definitions": "A positive shift is to a higher binding energy. It's that between two peaks of one sample, with one Fermi level, in the limit of few defects. A defect that moves the Fermi level also moves all the peaks together, which isn't counted. A charged defect's own potential is counted, with no screening by free carriers or by a nearby defect of the other sign. The initial-state part is from the Kohn–Sham core level in the ground state, and the screening part is the rest, which is negative where the electrons screen the hole better than at the reference. The final state is the one that an SCF with a closed shell reached, and there are no satellites, widths or intensities. Few atoms lie beside a dilute defect, so a shift doesn't show that its peak could be seen. A small v is a vacancy.", "lab_check": "This method missed its lab check, whose mark was a mean miss of 25%. On 36 shifts of a host's atom with one or two known bonds changed, r²SCAN's mean miss was 0.63 eV, or 56% of the measured shifts' mean size (59% in HSE06 and 52% in PBEsol). Of the 34 that were measured at 0.3 eV or more, it gave 33 the right sign and 1 almost no shift, but it gave the smaller shift of Si–H in silicon the wrong sign. All are lines of O, C, Si, Ge or As, so no metal's line was checked, and none was measured at a lone defect in a bulk crystal. They are of the same bond at a surface, at an interface or in a film, where its strain, screening and charge differ. Our shift was too large in 13 of the 14 where our defect was charged (mostly O–H), and too small in 15 of the 22 where it was neutral. On 6 shifts between two forms of a guest, mostly in heavily doped or implanted samples, r²SCAN's mean miss was 2.55 eV (89%), with every sign right. Most of that miss is from two shifts in SiO₂ between forms of opposite charge, which it made about 2.5 times too large.", "known_error": "In our tests in r²SCAN, a cell about twice as large moved 35 shifts at 16 charged defects by a mean 0.02 eV (1.5% of their mean size) and at most 0.08, and 12 shifts at 6 neutral ones by a mean 0.04 eV (6%) and at most 0.15, at a deep defect in silicon. A cutoff of 600 eV with harder PAW files for the light elements moved 20 shifts by a mean 0.01 eV (0.7%). Like atoms' core levels in the perfect cells differ by up to 0.04 eV, and mostly by under 0.01, so a shift of under 0.1 eV means little. Searching 61 defects again, with three times the random moves, found a lower state at 7 of their 183 stable charges (4%).", "notes": ["In our tests on a few gas molecules, the frozen core of this PAW file for Si made Si 2p shifts about 10% larger than all-electron ΔSCF's in PySCF with bonds to F or Cl, and about 20% with bonds to O."], "lines": [{"line": "O 1s", "atom": "O1", "which": "the defect's own O", "neighbours_in_r²SCAN": "3 Si at 1.87 to 1.88 Å", "against": "the line of O_C(+2) in the same crystal", "shift_eV": {"r²SCAN": -0.16, "HSE06": -0.14, "PBEsol": -0.15}, "agreement_between_methods": "The three methods agree on the sign. They span 0.02 eV, or 13% of their mean size.", "parts_in_r²SCAN_eV": {"initial_state": -0.34, "screening": 0.18}, "alignment_and_images_included_in_r²SCAN_eV": 0.05, "reference_sites_in_r²SCAN": [{"neighbours": "4 Si at 2.00 to 2.02 Å", "Bader_charge_e": -1.66}]}, {"line": "Si 2p", "atom": "Si2", "which": "part of the defect itself, on no site of Si's own or sharing one", "neighbours_in_r²SCAN": "4 Si at 2.14 to 2.18 Å", "against": "the mean line of Si's sites in the perfect crystal", "shift_eV": {"r²SCAN": -2.19, "HSE06": -2.14, "PBEsol": -1.91}, "agreement_between_methods": "The three methods agree on the sign. They span 0.28 eV, or 13% of their mean size.", "parts_in_r²SCAN_eV": {"initial_state": -1.92, "screening": -0.27}, "alignment_and_images_included_in_r²SCAN_eV": 0.71, "reference_sites_in_r²SCAN": [{"share": 0.5, "neighbours": "4 C at 1.88 to 1.89 Å", "Bader_charge_e": 2.74, "shift_from_the_mean_eV": -0.02}, {"share": 0.5, "neighbours": "4 C at 1.89 to 1.90 Å", "Bader_charge_e": 2.73, "shift_from_the_mean_eV": 0.02}]}, {"line": "C 1s", "atom": "C19", "which": "of the C at and around the defect, the one with the largest initial-state shift, which is on or near a site of its own, 3.2 Å from the nearest part of the defect", "neighbours_in_r²SCAN": "4 Si at 1.83 to 1.94 Å", "against": "the line of C on the same kind of site in the perfect crystal", "shift_eV": {"r²SCAN": 1.1, "HSE06": 1.11, "PBEsol": 1.05}, "shift_from_the_mean_line_of_all_its_sites_eV": {"r²SCAN": 1.13, "HSE06": 1.14, "PBEsol": 1.08}, "agreement_between_methods": "The three methods agree on the sign. They span 0.06 eV, or 6% of their mean size.", "parts_in_r²SCAN_eV": {"initial_state": 1.15, "screening": -0.05}, "alignment_and_images_included_in_r²SCAN_eV": 0.67, "reference_sites_in_r²SCAN": [{"share": 0.5, "neighbours": "4 Si at 1.88 to 1.90 Å", "Bader_charge_e": -2.73, "shift_from_the_mean_eV": -0.03}, {"is_this_atom's": true, "share": 0.5, "neighbours": "4 Si at 1.89 Å", "Bader_charge_e": -2.73, "shift_from_the_mean_eV": 0.03}]}], "structure_in_r²SCAN": {"shape": "One O lies on a 4-fold site of C, with 3 Si at 1.87 to 1.88 Å. One Si lies on a 4-fold site of C, with 4 Si at 2.14 to 2.18 Å. Those two atoms are 3.23 Å apart. The site of C that holds O is of kind 1 of 2, which has 4 Si at 1.88 to 1.90 Å in the perfect crystal. The site of C that holds Si is of kind 2 of 2, which has 4 Si at 1.89 Å in the perfect crystal.", "largest_force_eV_per_Å": 0.02, "triplet_above_the_closed_shell_at_this_structure_and_k_point_eV": 2.08, "nearest_and_most_shifted_atoms": {"columns": "atom, x, y and z (Å from the defect's middle), and initial-state shift (eV; C 1s, O 1s and Si 2p) from its own site in the perfect crystal, or for one of the defect's own atoms from its reference", "rows": ["O1 0.890 0.513 1.247 -0.34", "Si2 -0.890 -0.513 -1.247 -1.92", "Si3 0.696 2.260 1.900 +1.69", "Si4 2.307 -0.528 1.902 +1.69", "Si5 0.888 0.513 -0.633 +1.16", "Si6 -2.656 0.496 -0.579 +0.16", "Si7 -0.897 -2.550 -0.579 +0.17", "Si8 -0.870 -0.500 -3.425 +0.18", "Si9 -1.140 -0.660 1.938 +1.90", "C10 2.215 3.054 1.233 +0.80", "C11 3.755 0.390 1.237 +0.81", "C12 0.659 2.138 3.741 +0.89", "C13 2.181 -0.496 3.742 +0.90", "C14 2.279 -0.503 -1.266 +0.87", "C15 0.702 2.224 -1.268 +0.87", "C16 -0.872 3.003 1.245 +1.02", "C17 -2.485 0.401 1.302 +1.12", "C18 -0.895 -2.355 1.302 +1.12", "C19 -0.886 -0.511 3.740 +1.15"]}, "references": {"O_C(+2)": "One O lies on a 4-fold site of C, with 4 Si at 2.00 to 2.02 Å. The site of C that holds O is of kind 1 of 2, which has 4 Si at 1.88 to 1.90 Å in the perfect crystal."}, "primitive_cell_Å": ["3.0779 0.0000 0.0000", "-1.5390 2.6655 0.0000", "0.0000 0.0000 10.0772"], "supercell_matrix": [[0, 4, 0], [2, -1, -1], [-5, -2, 0]], "nearest_image_Å": 12.3}, "run_times": ["r²SCAN relaxation in VASP, with core levels and a triplet's single point, 2 runs (160 atoms): 455 to 726 s each on 16 vCPUs (AMD EPYC, Intel Xeon).", "r²SCAN relaxation of the perfect cell in VASP, with core levels and Bader charges (160 atoms): 369 s on 16 vCPUs (AMD EPYC).", "r²SCAN single point in VASP, and its Bader charges in critic2, 3 runs (160 atoms): 172 to 310 s each on 16 vCPUs (AMD EPYC).", "r²SCAN single points without a core hole and with each, in VASP, from a semilocal warm-up, 4 runs (160 atoms): 379 to 752 s each on 16 vCPUs (AMD EPYC).", "HSE06 single point without a core hole, in VASP, from a semilocal warm-up, 3 runs (160 atoms): 651 to 713 s each on 16 vCPUs (AMD EPYC).", "HSE06 single point with a core hole, in VASP, from a semilocal warm-up, 8 runs (160 atoms): 397 to 896 s each on 16 vCPUs (AMD EPYC, Intel Xeon).", "PBEsol single points without a core hole and with each, in VASP, from a semilocal warm-up, 4 runs (160 atoms): 113 to 421 s each on 16 vCPUs (AMD EPYC).", "PBEsol single point without a core hole, in VASP, from a semilocal warm-up (160 atoms): 72 s on 16 vCPUs (AMD EPYC)."]}